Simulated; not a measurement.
{"fragment": "AlI", "formula": "AlI", "covered_by": "Al*, 23 in the cell, or 15.7 a nm²", "face": "θ-CuAl₂(001)", "about": "Part of a network of reactions for the thermal atomic layer deposition of CuAl2 on itself. The slab was cut from the crystal at rev-vdW-DF2's lattice (a = 6.044, c = 4.870 Å), and is 7.1 Å thick, with its lowest 55% of atoms held and Al outermost. In rev-vdW-DF2 it had the lowest surface energy of 29 endings of 9 low-index faces that aren't polar, each in its smallest cell, at chemical potentials midway between those of the film's equilibria with its two neighbouring solids. In rev-vdW-DF2's tests of this slab with Cl, CO and an adatom, a finer k-mesh than the energies' moved an energy of adsorption by up to 0.07 eV (5.8%), a wider cell (where the site was the same) by 0.02 eV (1.8%), and more held layers by 0.10 eV (8.0%), where the percentages are of those energies' mean size. The film is taken to be this form of the crystal, though it may grow in another, or be amorphous.", "method": "Plane-wave PAW DFT in our DFT code. rev-vdW-DF2 made the structures and vibrations, from starts that learned potentials proposed, and r²SCAN+rVV10, optB88-vdW and RPBE are single points on those structures. optB88-vdW is close kin to rev-vdW-DF2, so their agreement shows little. RPBE has no dispersion, so it binds large fragments too weakly, to the slab and to each other. A star marks what is adsorbed. Energies are electronic, with no zero-point energy unless they say so. PET-MAD ran with D3 dispersion. The slab is Al64Cu24, with its lowest 48 atoms held, in a cell of 1.46 nm² by 27.5 Å, with a dipole correction. Its k-mesh is 3×3 for structures and 3×3 for energies, which are extrapolated from a Gaussian smearing of 0.2 eV. Each energy had a search for lower electronic states. rev-vdW-DF2's also tested for a magnet, and the other methods have spin only where it found one. In a bond or a structure the slab's atoms are marked (s) and the layer's (l), and z is from the slab's highest atom under the layer alone. Atoms count as bonded within 1.22 times the sum of their covalent radii plus 0.1 Å, and hollows of different stacking aren't told apart. Wavenumbers are with the slab held still, so by the reduced mass the stretch of a bond to one of its atoms is too low, by up to about half where that atom is much the lighter. The layer is held still too, so the stretch of a heavy atom's bond to one of its light atoms can be several times too low. The layer serves as the surface. Its atoms stay near their places in the lowest arrangement found in which all touch the slab, and none of the slab's moves by over about 1.8 Å. Each energy is taken against that layer alone. Whatever the equation names is added to the whole layer. Whether such a layer would form, or last at a process's temperature, isn't tested here.", "the_layer_alone_in_rev-vdW-DF2": {"copies_by_their_bonds": {"Al to 4 Al and 1 Cu": 7, "Al to 1 Al": 6, "Al to 2 Al": 5, "Al to 3 Al": 3, "no bond to the slab": 2}, "contacts_of_bonding_length_between_copies": {"Al–Al": 59}}, "known_errors": ["Against 9 binding energies of H, O and small molecules on Ru, Rh and Ir, derived from measurements, the mean absolute error was 0.33 eV (29% of the mean size) in rev-vdW-DF2, 0.49 (43%) in r²SCAN+rVV10, 0.33 (29%) in optB88-vdW and 0.29 (25%) in RPBE. In rev-vdW-DF2, all of them were too strong. RPBE's error is mostly that of NH₃ and two alkanes, which it binds too weakly or not at all. In rev-vdW-DF2, 7 differences between them of over 0.2 eV (0.61 on average) were 25% off, and 100% had the right sign. So rev-vdW-DF2 missed our pass mark (0.2 eV and 25%, with differences under 50% off and 85% right in sign). Trends between faces are barely tested. No measured case had a halogen, a precursor or a large ligand, or was on Mo or a compound.", "In all 26 whole reactions that were checked against tabulated enthalpies (of metal halides, carbonyls and RuO₄), all four methods put the way from the gaseous precursor to the film too far uphill, by a mean 1.6 to 1.9 eV a molecule (47% to 57% of the mean size). Their spread doesn't show this error, and how it's shared among the steps is unknown.", "That check is of clean faces. Among spectators only two values were checked, water's binding among O on Ru and CO's barrier to burning among O on Rh (with 0.44 of a layer, against the measured 0.5), and the mean absolute error was 0.18 eV (20% of the mean size) in rev-vdW-DF2, 0.33 (37%) in r²SCAN+rVV10, 0.18 (21%) in optB88-vdW and 0.27 (30%) in RPBE. These are too few for a pass.", "A lower arrangement may exist. A fragment that is no step's reactant has seldom had such a start.", "Of 161 random states and tops on covered faces, a search twice as long from another seed found one lower by over 0.1 eV for 29 (18%), by 1.12 eV at most, and only a higher one for 25. It found one for 1 of the 2 that had none.", "In 14 random cases with no spin in the narrower cells, VASP's r²SCAN+rVV10 gave the saddles' heights over their two ends within 0.008 eV of this program's on average (1.0% of their mean size), and 0.04 eV at worst."], "search": "The learned potential PET-MAD relaxed 40 starts, and then 16 changes to the lowest. Another learned potential relaxed the lowest again, with more starts. DFT relaxed 5 of the proposed structures.", "reaction": "AlI(g) → AlI*", "its_energy_eV": {"covered": {"rev-vdW-DF2": -2.02, "r²SCAN+rVV10": -2.39, "optB88-vdW": -1.97, "RPBE": -1.66, "range": "0.73 eV, 36% of their mean size (0.42 eV without RPBE)", "signs": "agree"}, "clean": {"rev-vdW-DF2": -1.92, "r²SCAN+rVV10": -2.22, "optB88-vdW": -1.86, "RPBE": -1.51}}, "rise_from_the_clean_face_eV": {"rev-vdW-DF2": -0.1, "r²SCAN+rVV10": -0.17, "optB88-vdW": -0.1, "RPBE": -0.15, "range": "0.07 eV, 54% of their mean size (0.07 eV without RPBE)", "signs": "agree"}, "in_rev-vdW-DF2": {"bonded": "Al to 6 Al", "bonded_on_the_clean_face": "Al to 4 Al and 1 Cu; I to 1 Al", "bonds_to_the_slab_Å": {"Al1–Al(l)": [2.67, 2.75, 2.83, 2.84, 2.99, 3.02]}, "own_bonds_Å": {"Al1–I2": 2.58}, "bader_charge_e": -0.14, "bader_charges_e": {"Al1": 0.56, "I2": -0.7}, "work_function_eV": {"the_layer_alone": 4.32, "with_it": 4.64}, "wavenumbers_cm-1": "19 20 65 118 217 304", "structure_Å": "Al1 0.00 0.00 3.51; I2 0.88 -1.27 5.57; Al(l) -2.69 0.48 2.73; Al(l) -1.20 -1.83 1.97; Al(l) 0.28 2.73 3.56; Al(l) -0.79 1.75 1.22; Al(l) 1.63 -1.39 1.38; Al(l) 2.02 1.31 2.01"}, "doubts": ["Some of these results are doubtful; see the notes after them."], "notes_on_the_results": {"doubts": ["AlI* moves distant atoms of the slab or the layer by up to 0.47 Å, so its energy may include a change of the face itself."]}, "run_times": ["a search for a fragment's layers with the learned potential PET-MAD (116 atoms): 3,541 s on 16 vCPUs (AMD EPYC).", "anneals by molecular dynamics, and relaxations with a learned potential, and not DFT (111 atoms): 121 s on one shared H100.", "relaxations with a learned potential, and not DFT, 2 runs (111 to 113 atoms): 2 to 9 s each on one shared H100.", "rev-vdW-DF2 relaxation of a slab in our DFT code, 13 runs (111 to 113 atoms): 81 to 505 s each on 16 vCPUs (AMD EPYC, Intel Xeon).", "rev-vdW-DF2 single point on a slab in our DFT code, with a search for lower electronic states, 5 runs (111 to 113 atoms): 62 to 643 s each on 16 vCPUs (AMD EPYC, Intel Xeon).", "a search for a fragment's poses with the learned potential PET-MAD (113 atoms): 203 s on 16 vCPUs (AMD EPYC).", "r²SCAN+rVV10 single point on a slab in our DFT code, with a search for lower electronic states, 2 runs (111 to 113 atoms): 134 to 170 s each on 16 vCPUs (AMD EPYC).", "optB88-vdW single point on a slab in our DFT code, with a search for lower electronic states, 2 runs (111 to 113 atoms): 56 to 74 s each on 16 vCPUs (AMD EPYC, Intel Xeon).", "RPBE single point on a slab in our DFT code, with a search for lower electronic states, 2 runs (111 to 113 atoms): 37 to 63 s each on 16 vCPUs (AMD EPYC, Intel Xeon).", "rev-vdW-DF2 force constants of an adsorbate by finite differences in our DFT code (113 atoms): 590 s on 16 vCPUs (Intel Xeon)."]}